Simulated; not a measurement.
{"material": "A free film of tetragonal (P4₂/nmc) ZrO2 with (112) faces, 4 layers of cations thick, at its crystal's own lattice, bare", "series": ["A free film of tetragonal (P4₂/nmc) ZrO2 with (112) faces, at its crystal's own lattice, bare. What changes is the thickness.", "A free film of a compound in the phase tetragonal (P4₂/nmc) with (112) faces, 4 layers of cations thick, at its crystal's own lattice, bare. What changes is the compound.", "A free film of ZrO2 with faces that come from the fluorite cube's {110}, 4 layers of cations thick, at its crystal's own lattice, bare. What changes is the phase and its face."], "method": "Plane-wave PAW DFT in VASP 6.6.1, with static nuclei and a 600 eV cutoff, on a neutral periodic film of Zr8O16 with 14 Å of vacuum and a dipole correction. It was cut from the crystal's r²SCAN+rVV10 structure (indexed on a cell of 3.595, 3.595 and 5.204 Å at 90.0°, 90.0° and 90.0°), with a face of 5.084 × 7.275 Å at 90.0°. Energies are on a 2×1 k-mesh that is shifted off Γ. Levels are on a 2×2 one with Γ, which can miss a band's edge, and so are HSE06's energies, as differences from r²SCAN+rVV10's. One-shot HSE06 is HSE06's energy and levels on r²SCAN+rVV10's orbitals, without self-consistency. There is no vibrational energy, substrate or electrode. The learned potential PET-MAD, with an electrostatic term of ours, relaxed 231 arrangements of a face on 1 cut between the layers of cations, with the inside held, and then 55 whole films. It also relaxed 17 starts made from the forms that like films take at another thickness or strain, in a smaller cell or in a like compound. With steps from PET-MAD, r²SCAN+rVV10 relaxed 4 structures, and this is the lowest. The others ended +0.00, +0.00 and +0.00 eV from it. One that only DFT keeps may have little or no barrier against leaving its phase. No larger cell was searched, and no other phase unless this film or a like one fell into it. Every atom was free, with no symmetry. The other functionals' values are single points on that structure and on its crystal's. By our own marks, a film keeps its phase if at most a twentieth of its middle layers' bonds break, as few are new, and as vectors they lie within 0.3 Å of the crystal's on average, and keep 40% of the differences between their lengths. A bond that moves by over 1.2 Å counts as broken.", "known_errors": ["r²SCAN+rVV10's bare surface energies, as means over Wulff shapes, against 17 measured on oxides, nearly all by calorimetry on powders: 28% off on average (our mark is 25%), and 7 are too large in size; the changes between them are 79% off (mark 50%), and 37 of 49 go the right way. This missed our marks. The measurements disagree too: monoclinic ZrO2 has 3.45 J/m² by its heat of solution (Radha et al., 2009), and 1.93 by that of adsorbing water (Drazin and Castro, 2015).", "r²SCAN+rVV10's shifts of the outer atoms, against 18 from diffraction on TiO2, Al2O3, MgO and ZnO: 64% off on average (our mark is 40%), and 12 are too large in size; 16 of 18 have the right sign. This missed our marks.", "The crystals' ionisation energies in HSE06, one-shot or self-consistent, against 9 from photoemission on oxides and GaN: 7% off on average (our mark is 10%), and 3 are too large in size; the changes between them are 71% off (mark 50%), and 24 of 27 go the right way. This missed our marks.", "A search with twice the effort, from another seed, found a lower form, by over 0.02 J/m², in 0 of 40 bare films that keep their phase. The largest gain was 0.00 J/m², or 0% of their mean surface energy.", "The records give the forms so found, but a film with no such start may have missed as much.", "In PBEsol, Quantum ESPRESSO's energies for each area differ from VASP's by 1.1% on average, in 82 of our bare films.", "On average over the 319 of our bare ZrO2 films that had both, one-shot HSE06 differs from self-consistent HSE06 by 0.2% in the energy for each area, +0.05 eV (+0.6%) in the ionisation energy and +0.12 eV (+2.4%) in the gap."], "doubts": ["Some of these results are doubtful; see the notes after them."], "thickness_at_the_crystal's_density_nm": 0.73, "r²SCAN+rVV10_phase": "Of the 32 bonds that its middle has as cut, it has broken 4, and it has made 0 new. As vectors they lie 0.58 Å from the crystal's, and have 0% of the differences between their lengths. The coordination there is 6.4. So it has left its phase, as it was cut.", "energies": {"about": "The film's energy over that of its crystal, for the area of its two faces, so it's their mean.", "excess_energy_J_per_m2": {"r²SCAN+rVV10": 1.657, "r²SCAN": 1.421, "PBEsol": 1.292, "LDA": 1.514, "one-shot HSE06": 1.296, "HSE06": 1.294, "spread_as_percent_of_the_main_value": 22}, "the_compound's_usual_phase": "monoclinic (P2₁/c)", "the_film's_energy_over_that_phase's_crystal_meV_per_cation": {"r²SCAN+rVV10": 1017.4, "r²SCAN": 899.8, "PBEsol": 824.2, "LDA": 928.6, "one-shot HSE06": 844.5, "HSE06": 842.0}, "its_own_crystal's_part_of_that_meV_per_cation": {"r²SCAN+rVV10": 60.9, "r²SCAN": 79.8, "PBEsol": 78.7, "LDA": 54.7, "one-shot HSE06": 96.6, "HSE06": 95.3}}, "r²SCAN+rVV10_stress": {"about": "The film's stress beyond its crystal's, as the mean of its two faces. It's positive where a face would shrink, and x is along the cell's first axis.", "excess_stress_N_per_m": {"xx": -6.36, "yy": 7.46, "xy": -0.03}}, "levels_eV": {"the_top's_vacuum_over_the_bottom's": {"r²SCAN+rVV10": 0.0, "r²SCAN": 0.0, "PBEsol": 0.0, "LDA": 0.0, "HSE06": 0.0}, "about_the_edges": "Against the vacuum beside each face. The film's own edges are its last filled and first empty levels, wherever in the film they lie.", "the_film's_own_edges": {"r²SCAN+rVV10": {"top": {"ionisation_energy": 5.74, "electron_affinity": 1.98}, "bottom": {"ionisation_energy": 5.74, "electron_affinity": 1.98}, "gap": 3.75}, "one-shot HSE06": {"top": {"ionisation_energy": 6.5, "electron_affinity": 1.57}, "bottom": {"ionisation_energy": 6.5, "electron_affinity": 1.57}, "gap": 4.93}, "HSE06": {"top": {"ionisation_energy": 6.43, "electron_affinity": 1.6}, "bottom": {"ionisation_energy": 6.43, "electron_affinity": 1.6}, "gap": 4.83}}}, "r²SCAN+rVV10_structure": {"about": "Coordinations are Hoppe's effective ones, with their weighted bond lengths. An anion's charge is Bader's, with its hydrogens'. A face's anions are those down to 1.2 Å under its outer layer of cations.", "space_group_within_0.05_A": "P2_1/m", "its_cut_leaves_two_like_faces": true, "the_crystal": {"coordination": 6.7, "bond_A": 2.156, "bader_charge_e": 2.69, "anions": ["8 O on 4 cations at 2.23 Å, -1.34 e"]}, "layers_of_cations_from_the_top": {"coordination": [5.5, 6.4, 6.4, 5.5], "bond_A": [2.107, 2.13, 2.13, 2.107], "bader_charge_e": [2.6, 2.63, 2.63, 2.6]}, "spacings_between_them_A": [1.164, 2.582, 1.163], "their_changes_from_the_crystal's_percent": [-36.0, 42.0, -36.0], "each_face's_anions_and_any_foreign_ones_inside": {"top": ["4 O on 3 cations at 2.15 Å, -1.31 e"], "bottom": ["4 O on 3 cations at 2.15 Å, -1.31 e"]}, "cell_A": [[5.084, 0.0, 0.0], [0.0, 7.275, 0.0], [0.0, 0.0, 19.7]], "fractional_positions": {"O": "0.6529 0.5556 0.6439; 0.6529 0.0556 0.6439; 0.1250 0.5558 0.6413; 0.1250 0.0558 0.6413; 0.6011 0.8057 0.5519; 0.6011 0.3057 0.5519; 0.1166 0.8058 0.5442; 0.1166 0.3058 0.5442; 0.3081 0.0557 0.4558; 0.3081 0.5557 0.4558; 0.8236 0.0559 0.4482; 0.8236 0.5559 0.4482; 0.3002 0.3058 0.3588; 0.3002 0.8058 0.3588; 0.7722 0.3059 0.3561; 0.7722 0.8059 0.3561", "Zr": "0.8741 0.8057 0.6246; 0.8741 0.3057 0.6246; 0.3841 0.5558 0.5655; 0.3841 0.0558 0.5655; 0.0409 0.3058 0.4345; 0.0409 0.8058 0.4345; 0.5509 0.0558 0.3754; 0.5509 0.5558 0.3754"}}, "notes_on_the_results": {"doubts": ["This film has left the phase that it was cut from, so its values are those of what it became, and its energy for each area isn't that phase's surface energy. "]}, "run_times": ["a crystal's r²SCAN+rVV10 relaxation in VASP, with steps from PET-MAD, 10 runs (12 to 24 atoms): 274 to 1,537 s each on 16 vCPUs (AMD EPYC, Intel Xeon).", "a search of the faces with the learned potential PET-MAD, 2 runs (24 atoms): 237 to 245 s each on 16 vCPUs (Intel Xeon).", "a film's r²SCAN+rVV10 relaxation in VASP, with steps from PET-MAD, 4 runs (24 atoms): 284 to 1,716 s each on 8 vCPUs (AMD EPYC, Intel Xeon).", "relaxations with the learned potential PET-MAD, 3 runs (24 atoms): 31 to 55 s each on 8 vCPUs (AMD EPYC, Intel Xeon).", "a film's single points in VASP, in r²SCAN+rVV10, r²SCAN, PBEsol and the LDA, with Bader's charges by critic2 (24 atoms): 282 s on 8 vCPUs (AMD EPYC).", "a film's one-shot HSE06 single point in VASP, after one in r²SCAN+rVV10 (24 atoms): 279 s on 16 vCPUs (AMD EPYC).", "a film's HSE06 single point in VASP, after one in r²SCAN+rVV10 (24 atoms): 1,403 s on 16 vCPUs (Intel Xeon).", "a crystal's single points in VASP, in r²SCAN+rVV10, r²SCAN, PBEsol and the LDA, with Bader's charges by critic2 (12 atoms): 152 s on 8 vCPUs (Intel Xeon).", "a crystal's one-shot HSE06 single point in VASP, after one in r²SCAN+rVV10, 3 runs (12 atoms): 183 to 213 s each on 8 vCPUs (AMD EPYC).", "a crystal's HSE06 single point in VASP, after one in r²SCAN+rVV10, 3 runs (12 atoms): 835 to 1,148 s each on 32 vCPUs (AMD EPYC).", "a crystal's single points in VASP, in r²SCAN+rVV10, r²SCAN, PBEsol and the LDA, with Bader's charges by critic2, 2 runs (12 atoms): 155 to 179 s each on 16 vCPUs (AMD EPYC).", "a crystal's r²SCAN+rVV10 relaxation in VASP, with steps from PET-MAD, 2 runs (12 atoms): 330 to 446 s each on 8 vCPUs (Intel Xeon)."]}